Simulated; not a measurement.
{"formula": "Ba2AlPuS5", "space_group": "Cmc2_1", "property": "effective masses", "method": {"name": "r²SCAN+rVV10 without spin–orbit coupling or phonons, as the bare bands' conductivity masses, averaged over each edge's carriers at 300 K", "program": "The DFT code and BoltzTraP2 26.3.1"}, "notes": ["A carrier's mass is the harmonic mean over directions.", "The distance to the next band is the least at one k-point, among the states within 0.1 eV of the edge.", "A density-of-states mass is that of one band with both spins which would hold as many carriers.", "The moments are held in their order, which a real crystal may have lost at 300 K. Another order, even of nearly the same energy, can halve or double a heavy mass.", "Values are capped at 50 mₑ. A heavier mass is only rough, and the interpolation's noise can make it far too light.", "In reality an actinide's 5f bands are much changed by spin–orbit coupling and by correlation, which are left out, so the figures for any edge that is made of them are only a rough guide.", "Coordinates of k are in the reciprocal axes of the conventional cell.", "The remaining notes are on the crystal's structure and ground state.", "A partly filled 5f shell has several states in r²SCAN, and a calculation can end in one that is up to 0.1 eV per atom above the lowest, with another gap and another ranking of the magnetic orders.", "r²SCAN puts the filled 5f levels of plutonium too high and the empty ones too low, so the real gap may be much wider than r²SCAN's.", "With spin–orbit coupling a gap in r²SCAN+rVV10 is usually too narrow, so it needn't be nearer the real one than the gap without.", "r²SCAN+rVV10 can choose the wrong magnetic order, or give one to a crystal that really has none."], "caution": "Some of these results are doubtful; see the notes after them.", "structure": {"cell": {"a": 4.093, "b": 17.953, "c": 12.956}, "sites": [["Ba", "4a", 0, 0.1158, 0], ["Ba", "4a", 0, 0.1295, 0.3537], ["Al", "4a", 0, 0.4456, 0.2605], ["Pu", "4a", 0, 0.201, 0.656], ["S", "4a", 0, 0.0377, 0.6703], ["S", "4a", 0, 0.2956, 0.0144], ["S", "4a", 0, 0.3222, 0.3061], ["S", "4a", 0, 0.3496, 0.6742], ["S", "4a", 0, 0.496, 0.9094]], "relaxed_in": "r²SCAN+rVV10", "starting_structure": "a calculated one from the Alexandria database"}, "values": {"electron_mass_mₑ": 11, "electron_masses_by_direction_mₑ": {"along a": 3.9, "along c": 35, "along b": "over 50"}, "electron_density_of_states_mass_mₑ": 9.2, "effective_density_of_conduction_states_at_300_K_per_cm3": 7e+20, "conduction_bottom_at": "near k = (0.45, 0.25, 0.06)", "distance_to_the_next_conduction_band_of_its_spin_eV": 0.0, "distance_to_the_conduction_bottom_of_the_other_spin_eV": 0.39, "hole_mass_mₑ": 6.6, "hole_masses_by_direction_mₑ": {"along a": 2.6, "along c": 15, "along b": "over 50"}, "hole_density_of_states_mass_mₑ": 5.1, "effective_density_of_valence_states_at_300_K_per_cm3": 2.9e+20, "valence_top_at": "Γ", "distance_to_the_next_valence_band_of_its_spin_eV": 0.0, "distance_to_the_valence_top_of_the_other_spin_eV": 1.49}, "ground_state": {"method": "r²SCAN+rVV10", "program": "dft", "energy_above_hull_meV_per_atom": 34, "magnetic_order": "ferromagnetic", "kind_of_order_is_decided_in_this_method": false}, "notes_on_the_results": {"notes": ["Electrons, whose edge lies at a point near k = (0.45, 0.25, 0.06): 3.90 mₑ along a, 35.2 along c and 1500 along b, with a harmonic mean of 10.5. Their density-of-states mass, that of one band with both spins which would hold as many carriers as all their valleys do, is 9.17 mₑ. At the edge's own wavevector, the next band of its spin lies 0.03 eV higher. Among the states within 0.1 eV of the edge, that vertical distance falls to zero. The other spin's edge lies about 0.39 eV higher.", "Holes, whose edge lies at Γ: 2.59 mₑ along a, 15.1 along c and 390 along b, with a harmonic mean of 6.60. Their density-of-states mass, that of one band with both spins which would hold as many carriers as all their valleys do, is 5.09 mₑ. At the edge's own wavevector, the next band of its spin lies 0.13 eV lower. Among the states within 0.1 eV of the edge, that vertical distance falls to zero. The other spin's edge lies about 1.49 eV lower.", "HSE06 puts the conduction bottom at zone-boundary point k = (0, 1, 0), so the electrons' masses may differ from these.", "The gap of these bands, 0.77 eV, is well under HSE06's, 1.91, so their edges may be other states than the real ones, or have other shapes.", "The remaining notes are on the crystal's structure and ground state.", "The ground state's moments on plutonium are the spins alone, without the orbital moments that spin–orbit coupling brings. The real moments on plutonium, and their order, may be quite different, or they may vanish.", "The magnetic order is undecided, since the lowest states are too close to rank with confidence."], "on_the_method": {"known_error": "We have no test on magnets or on bands as narrow as its electrons' and holes', whose masses depend strongly on the functional, and whose real carriers often hop as small polarons."}}, "run_times": {"this_property": ["r²SCAN+rVV10 single point with band energies, 6 runs (18 atoms, 120 k-points, spin-polarised): from 2.1 min (bands at 1 k-point) to 7.2 min (bands at 320 k-points) on 16 vCPUs (Intel Xeon), summing to 25 min.", "BoltzTraP2, band interpolation and Boltzmann transport (18 atoms, 12 bands, 249 irreducible k-points): 4 s on 4 vCPUs (AMD EPYC).", "Together these used 6.6 vCPU-hours."]}}